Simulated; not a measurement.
{"formula": "CuS2Cl", "space_group": "P2_1/c", "property": "band gap", "method": {"name": "HSE06, without phonons or spin–orbit coupling, but for the values that name the coupling", "program": "dft", "known_error": "In our tests on 80 compounds of Cu or Ag, HSE06 missed the measured gap by 0.35 eV on average, and was usually too narrow."}, "notes": ["Coordinates of k are in the reciprocal axes of the conventional cell."], "structure": {"cell": {"a": 7.382, "b": 4.701, "c": 11.315, "beta": 119.38}, "sites": [["Cu", "4e", 0.1837, 0.2062, 0.2468], ["S", "4e", 0.309, -0.0208, 0.6594], ["S", "4e", 0.4374, 0.6125, 0.8356], ["Cl", "4e", 0.1091, 0.0435, 0.89]], "relaxed_in": "r²SCAN+rVV10", "starting_structure": "a calculated one from the Open Quantum Materials Database"}, "values": {"band_gap_eV": 1.86, "gap_type": "direct", "valence_top_at": "Γ", "conduction_bottom_at": "Γ", "least_direct_gap_eV": 1.86, "band_gap_with_spin_orbit_eV": 1.85}, "ground_state": {"method": "r²SCAN+rVV10", "program": "dft", "energy_above_hull_meV_per_atom": 0, "band_gap_eV": 1.1, "magnetic_order": "none"}, "notes_on_the_results": {"notes": ["The conduction bands are as low at the zone-boundary point k = (0.5, 0, −0.5), to within 0.01 eV.", "The gap with spin–orbit coupling is HSE06's, less the 0.01 eV that the coupling takes from the gap in r²SCAN on this structure."]}, "run_times": {"this_property": ["HSE06 single point with band energies (16 atoms, 50 k-points, bands at 10 k-points): 32 s on 16 vCPUs (AMD EPYC).", "r²SCAN single point (16 atoms, 30 k-points): 15 s on 4 vCPUs (Intel Xeon).", "r²SCAN single point (16 atoms, 120 k-points): 8 s on 16 vCPUs (AMD EPYC).", "r²SCAN single point with band energies, 2 runs (16 atoms, 30 k-points): 8 s (bands at 70 k-points) and 10 s (bands at 40 k-points) on 16 vCPUs.", "r²SCAN single point with band energies, 2 runs (16 atoms, 30 k-points): 18 s (bands at 10 k-points) and 22 s (bands at 22 k-points) on 4 vCPUs (Intel Xeon).", "r²SCAN+SOC single point with band energies (16 atoms, 30 k-points, with a search for the band edges over many further k-points): 9 s on 16 vCPUs (AMD EPYC).", "Together these used 22 vCPU-minutes.", "Of these, the runs added for a study of the band edges with spin–orbit coupling (methods run: r²SCAN, r²SCAN+SOC) used 13 vCPU-minutes.", "A calculation may also rest on runs that weren't added for it."]}}